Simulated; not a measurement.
{"film": "organosilicate glass (SiCOH) with one methyl group to each Si", "guest": "Sb", "charge": "0", "method": "Plane-wave PAW DFT in our DFT code, at Γ, in fixed periodic cells with one added atom of the guest. Many starts were proposed by a learned potential, and r²SCAN found every structure here, with a cutoff of 330 eV, coarse grids and a held total spin. Energies are single points at those structures, with a free spin and the program's search for lower electronic states, in r²SCAN, r²SCAN+rVV10 and PBEsol at 570 eV, and in HSE06 and DD-PBE0 at 510 eV. (The cutoffs are smooth, and the program's warnings quote their upper ends, 10% higher.) Another method may prefer another site, spin or path than r²SCAN's. DD-PBE0 is PBE0 with 1/ε∞ of exact exchange, here 0.47. A full shell with a wide gap was tested for a magnetic state only in r²SCAN. There is no spin–orbit coupling, and no thermal or zero-point term. A cell's highest filled and lowest empty Kohn–Sham levels are given where they lie at the guest, shifted for its images, which can put them outside the gap.", "cells": "The film is modelled by 5 periodic cells, with no surface, which were chosen from 12 for a low energy and a wide gap. Each was built from chosen groups, with no dangling bond, by Wooten, Winer and Weaire's bond switching on our own rough springs, at a chosen 1.3 g/cm³, so its chemistry is assumed, and a deposited film has more defects. The learned potential PET-MAD-S 1.6 then relaxed each, with or without a brief anneal, and kept whichever of 70 or more local disturbances lowered it, and r²SCAN+rVV10 relaxed it to zero stress. This record uses 3 of them.", "check_against_measurements": "This film and charge haven't been checked. In the method's main check, which it missed, singly charged ions' barriers in SiO₂ and As₂Se₃ were about a quarter too low. Six looser comparisons were from 56% too low to 31% too high, and four disputed or doubtful measurements were missed by factors of 2 to 9.", "known_errors": "Cells' barriers scatter by a median 21% of their mean. A missed chain leaves a barrier too high, and a missed site too low. Searched twice as hard from another seed, 11 barriers under 2.8 eV moved by a mean of 7% (37% at worst). Higher ones are usually too high: 11 moved by a mean of 12% (39% at worst), mostly downwards. The RPA, at r²SCAN's structures, differed from 113 full shells' barriers by a mean of 4%, and VASP's r²SCAN from 14 barriers by 1%. In cells four times as large, 9 barriers at charge +1 moved by a mean of 1.4%, and 3 other saddles weren't found again. Real films have rarer and deeper traps, and other defects, than a few small cells do.", "film_alone": {"atoms_in_a_cell": {"Si": 22, "C": 22, "O": 33, "H": 66}, "density_g_per_cm3": 1.5, "r²SCAN_permittivity_at_Γ_as_a_median_of_three_cells": {"static": 3.07, "optical": 2.14}, "gap_at_Γ_eV": {"r²SCAN": 6.06, "r²SCAN+rVV10": 5.91, "PBEsol": 5.47, "HSE06": 6.88, "DD-PBE0": 9.55}}, "definitions": "A cell's barrier is the highest top on the lowest chain of hops found that takes the guest from its lowest site to a site at least 10 Å away, and counts from the lowest site. The search, in r²SCAN, pulled the guest from the low sites in many directions, ran elastic bands between some of them, converged the saddles that mattered, and relaxed to both sides of each. The other methods were run only at the first site and r²SCAN's one or two highest tops, so they can miss their own highest. It's that atom's own barrier, with no field and no other defect. The charge is the whole cell's, and the barrier has no correction for its images. The film's strain energy is that of its atoms as they stand, with the guest taken away, over the untouched film. Its lasting change compares the last site with the first, each emptied and relaxed. Two of the film's atoms count as bonded up to 0.33 Å over their covalent radii's sum, unless both are Si, Ge, B or P and they share two or more N, O or C neighbours. A bond is listed as broken or made only if their distance also changes by over 0.5 Å, and a metal's contacts with metals, Si or Ge aren't listed.", "this_charge's_mean_energy_over_the_stablest_at_mid-gap_eV": {"r²SCAN": 0.0, "HSE06": 0.0}, "mean_barrier_eV": {"r²SCAN": 2.09, "r²SCAN+rVV10": 2.05, "PBEsol": 1.94, "HSE06": 2.13, "DD-PBE0": 2.11}, "methods_spread_percent_of_r²SCAN's": 9, "methods_agree_on_the_cells'_order": true, "rates": {"about": "log₁₀ of the rate a second of such a move, from each method's mean barrier, with an assumed prefactor of 10¹³ a second, no field, and the film and the charge unchanged. An error of 0.2 eV is 1.5 powers of ten at 400 °C.", "100 °C": {"r²SCAN": -15.2, "r²SCAN+rVV10": -14.7, "PBEsol": -13.2, "HSE06": -15.8, "DD-PBE0": -15.5, "r²SCAN's_slowest_and_fastest_cells": [-16.8, -13.9]}, "400 °C": {"r²SCAN": -2.6, "r²SCAN+rVV10": -2.3, "PBEsol": -1.5, "HSE06": -2.9, "DD-PBE0": -2.8, "r²SCAN's_slowest_and_fastest_cells": [-3.5, -1.9]}}, "by_cell": {"cell 1": {"search": "11 paths that a learned potential proposed, 135 pulls (11 of them drawing together atoms of the film that had lost a bond) and 10 bands met 122 sites and 28 converged saddles, in 11,578 force calls, of which the last 3,838 gained little or nothing.", "barrier_eV": {"r²SCAN": 2.21, "r²SCAN+rVV10": 2.19, "PBEsol": 1.98, "HSE06": 2.2, "DD-PBE0": 2.25}, "r²SCAN": {"lowest_site": {"film's_bonds_changed": {"broken": {"Si–C": 1}}, "neighbours_Å": "C 2.18, Si 2.59", "guest's_Bader_charge_e": 0.28, "cell's_moment_μB": 1.0, "guest's_Hirshfeld_moment_μB": 0.8, "highest_filled_level": {"over_the_film's_valence_edge_eV": 2.0, "share_on_the_guest": 0.69}, "lowest_empty_level": {"over_the_film's_valence_edge_eV": 3.78, "share_on_the_guest": 0.64}, "film's_strain_energy_eV": 4.18, "atoms_within_3.6_Å_of_the_guest_xyz": "C -0.03 -0.80 2.02; Si 2.12 -1.29 -0.75; H -0.96 -0.51 2.50; H 0.82 -0.41 2.58; H 0.04 -1.89 1.99; H -2.60 -1.74 1.05; H 2.56 0.75 2.08; H -3.38 0.53 0.39; H 1.27 2.91 -1.55; O 3.39 -0.98 0.23; H -1.16 -1.24 -3.12; O 1.90 -2.92 -0.74; H -0.27 1.88 3.05"}, "highest_top": {"distance_from_the_lowest_site_Å": 0.9, "film's_bonds_changed_since_then": {"made": {"Si–C": 1}}, "neighbours_Å": "Si 2.89", "guest's_Bader_charge_e": 0.05, "cell's_moment_μB": 1.0, "guest's_Hirshfeld_moment_μB": 0.78, "highest_filled_level": {"over_the_film's_valence_edge_eV": 3.09, "share_on_the_guest": 0.6}, "lowest_empty_level": {"over_the_film's_valence_edge_eV": 4.0, "share_on_the_guest": 0.6}, "film's_strain_energy_eV": 1.31, "atoms_within_3.6_Å_of_the_guest_xyz": "H 0.35 -0.97 2.08; C 0.71 -1.82 1.47; Si 2.09 -1.99 -0.02; H -0.06 -2.58 1.44; H 1.54 2.31 -1.34; H 1.40 -1.48 -2.37; H -1.85 1.57 -1.98; C 2.33 -1.51 -1.80; H -0.32 1.77 -2.85; H 1.55 -2.15 2.08; H -1.27 -1.93 -2.47; H 2.79 -0.52 -1.85; H -3.36 -0.01 0.95; C -1.37 1.50 -2.96"}, "hops": [{"top_eV": 2.21, "neighbours_at_the_top_Å": "Si 2.89", "next_site_eV": 0.77, "neighbours_there_Å": "none (the nearest is H at 2.97)", "guest_moves_Å": 2.0, "film's_largest_move_Å": 2.5, "lesser_sites_passed": 1}, {"top_eV": 1.69, "top_is": "the highest point of a pull or a band, as no saddle converged", "neighbours_at_the_top_Å": "H 2.26, O 2.58", "next_site_eV": 0.63, "neighbours_there_Å": "none (the nearest is H at 2.80)", "guest_moves_Å": 6.1, "film's_largest_move_Å": 1.2}, {"top_eV": 1.55, "top_is": "the highest point of a pull or a band, as no saddle converged", "neighbours_at_the_top_Å": "none (the nearest is H at 2.67)", "next_site_eV": 0.94, "neighbours_there_Å": "none (the nearest is H at 3.00)", "guest_moves_Å": 6.5, "film's_largest_move_Å": 2.5}], "film's_bonds_changed_at_the_end": {"made": {"Si–C": 1}}, "lasting_change_in_the_film_eV": 0.0}}, "cell 2": {"search": "12 paths that a learned potential proposed, 138 pulls (14 of them drawing together atoms of the film that had lost a bond) and 17 bands met 143 sites and 35 converged saddles, in 13,442 force calls, of which the last 3,866 gained little or nothing.", "barrier_eV": {"r²SCAN": 1.99, "r²SCAN+rVV10": 1.94, "PBEsol": 1.94, "HSE06": 2.07, "DD-PBE0": 1.89}, "r²SCAN": {"lowest_site": {"film's_bonds_changed": {"broken": {"C–H": 1}}, "neighbours_Å": "H 1.72, C 2.18", "guest's_Bader_charge_e": 0.73, "cell's_moment_μB": 1.0, "guest's_Hirshfeld_moment_μB": 0.79, "highest_filled_level": {"over_the_film's_valence_edge_eV": 1.93, "share_on_the_guest": 0.61}, "lowest_empty_level": {"over_the_film's_valence_edge_eV": 3.8, "share_on_the_guest": 0.57}, "film's_strain_energy_eV": 4.7, "atoms_within_3.6_Å_of_the_guest_xyz": "H -0.60 -0.97 1.29; C -0.98 -1.18 -1.54; H -1.27 -0.46 -2.30; H -0.21 -1.82 -1.99; H 2.01 -0.74 2.25; H 1.85 -2.51 -0.13; H -0.69 3.08 0.46; Si -2.43 -2.16 -0.94; H 3.37 -0.69 0.12; H -3.20 -0.81 0.99; H 0.78 3.18 1.42; H 0.44 -3.55 -0.35"}, "highest_top": {"distance_from_the_lowest_site_Å": 7.8, "film's_bonds_changed_since_then": {"made": {"C–H": 1}}, "neighbours_Å": "none (the nearest is H at 2.36)", "guest's_Bader_charge_e": 0.12, "cell's_moment_μB": 3.0, "guest's_Hirshfeld_moment_μB": 2.2, "highest_filled_level": {"over_the_film's_valence_edge_eV": 3.11, "share_on_the_guest": 0.54}, "lowest_empty_level": {"over_the_film's_valence_edge_eV": 4.34, "share_on_the_guest": 0.54}, "film's_strain_energy_eV": 0.64, "atoms_within_3.6_Å_of_the_guest_xyz": "H 0.33 0.16 -2.33; H 2.05 0.19 1.88; O -0.33 2.16 1.85; H 1.15 -2.65 0.31; H 2.86 0.65 -0.07; H -1.90 -2.22 -0.36; H -1.04 -0.96 -2.62; C -0.03 -0.69 -2.93; H -2.37 1.91 -0.70; H -0.73 -1.13 2.83; H -3.00 0.89 0.60; H -2.15 -0.19 2.37; H 0.65 -1.53 -2.75; H -0.10 -2.86 1.53; H -0.05 2.94 -1.51; C -2.79 1.92 0.30; C 1.79 0.44 2.91; C 0.93 -3.11 1.27"}, "hops": [{"top_eV": 1.76, "neighbours_at_the_top_Å": "H 1.79", "next_site_eV": 0.63, "neighbours_there_Å": "none (the nearest is H at 2.85)", "guest_moves_Å": 1.0, "film's_largest_move_Å": 2.7, "lesser_sites_passed": 2}, {"top_eV": 1.99, "neighbours_at_the_top_Å": "none (the nearest is H at 2.36)", "next_site_eV": 0.63, "neighbours_there_Å": "none (the nearest is H at 2.85)", "guest_moves_Å": 11.8, "film's_largest_move_Å": 0.0, "lesser_sites_passed": 3}], "film's_bonds_changed_at_the_end": {"made": {"C–H": 1}}, "lasting_change_in_the_film_eV": 0.0}}, "cell 3": {"search": "3 paths that a learned potential proposed, 218 pulls (4 of them drawing together atoms of the film that had lost a bond) and 10 bands met 149 sites and 22 converged saddles, in 15,553 force calls, of which the last 4,296 gained little or nothing.", "barrier_eV": {"r²SCAN": 2.06, "r²SCAN+rVV10": 2.02, "PBEsol": 1.91, "HSE06": 2.13, "DD-PBE0": 2.21}, "r²SCAN": {"lowest_site": {"film's_bonds_changed": {"broken": {"C–H": 1}}, "neighbours_Å": "H 1.71, C 2.18", "guest's_Bader_charge_e": 0.72, "cell's_moment_μB": 1.0, "guest's_Hirshfeld_moment_μB": 0.8, "highest_filled_level": {"over_the_film's_valence_edge_eV": 1.86, "share_on_the_guest": 0.61}, "lowest_empty_level": {"over_the_film's_valence_edge_eV": 3.71, "share_on_the_guest": 0.58}, "film's_strain_energy_eV": 4.77, "atoms_within_3.6_Å_of_the_guest_xyz": "H -1.46 0.78 -0.46; C 0.68 1.70 1.18; H 1.62 1.40 1.63; H -0.04 1.84 1.99; H 2.91 -0.90 0.28; H -0.66 1.03 -2.86; H -1.22 -0.94 2.74; H 2.87 0.09 -1.81; Si 0.84 3.29 0.25; O 1.37 2.99 -1.26"}, "highest_top": {"distance_from_the_lowest_site_Å": 4.9, "film's_bonds_changed_since_then": "none", "neighbours_Å": "H 1.79", "guest's_Bader_charge_e": 0.24, "cell's_moment_μB": 1.0, "guest's_Hirshfeld_moment_μB": 0.83, "highest_filled_level": {"over_the_film's_valence_edge_eV": 2.43, "share_on_the_guest": 0.47}, "lowest_empty_level": {"over_the_film's_valence_edge_eV": 3.84, "share_on_the_guest": 0.62}, "film's_strain_energy_eV": 1.86, "atoms_within_3.6_Å_of_the_guest_xyz": "H -1.10 -0.50 1.31; C -2.33 -0.49 0.60; H -2.44 -1.52 0.27; H 2.49 1.38 1.22; H -0.22 -2.99 0.94; H -2.72 -0.40 1.62; Si -3.22 0.71 -0.50; H -0.09 -1.99 -2.75; H 1.59 0.11 -3.03; O -2.72 2.23 -0.29; H 2.09 -2.48 1.45; H 1.59 -2.92 -1.26; H 3.46 0.35 -0.85"}, "hops": [{"top_eV": 0.98, "top_is": "the highest point of a pull or a band, as no saddle converged", "neighbours_at_the_top_Å": "H 1.71, C 2.20", "next_site_eV": 0.42, "neighbours_there_Å": "H 1.71, C 2.18", "guest_moves_Å": 3.3, "film's_largest_move_Å": 3.7}, {"top_eV": 0.58, "top_is": "the highest point of a pull or a band, as no saddle converged", "neighbours_at_the_top_Å": "H 1.71, C 2.20", "next_site_eV": 0.26, "neighbours_there_Å": "H 1.71, C 2.18", "guest_moves_Å": 2.1, "film's_largest_move_Å": 4.2, "lesser_sites_passed": 1}, {"top_eV": 2.06, "neighbours_at_the_top_Å": "H 1.79", "next_site_eV": 0.72, "neighbours_there_Å": "none (the nearest is H at 2.86)", "guest_moves_Å": 0.5, "film's_largest_move_Å": 3.6}, {"top_eV": 1.58, "top_is": "the highest point of a pull or a band, as no saddle converged", "neighbours_at_the_top_Å": "none (the nearest is H at 2.73)", "next_site_eV": 0.63, "neighbours_there_Å": "none (the nearest is H at 3.06)", "guest_moves_Å": 7.7, "film's_largest_move_Å": 2.1, "lesser_sites_passed": 1}], "film's_bonds_changed_at_the_end": {"made": {"C–H": 1}}, "lasting_change_in_the_film_eV": 0.1}}}, "doubts": ["Some of these results are doubtful; see the notes after them."], "notes_on_the_results": {"doubts": ["At the highest top in cell 2, in PBEsol, much of the spin lies in the film, away from the guest.", "At the highest top in cell 2, the state in r²SCAN, r²SCAN+rVV10, PBEsol, HSE06 and DD-PBE0 has a moment of about 3 μB, but the structure was found with 1."]}, "run_times": ["further relaxations at one charge, in r²SCAN at the searches' cutoff, in our DFT code, 3 runs (144 atoms): 1,958 to 4,881 s each on 16 vCPUs (AMD EPYC, Intel Xeon).", "a stretch of the search for hops, in r²SCAN at the searches' cutoff, in our DFT code, 6 runs (144 atoms): 857 to 3,494 s each on one H100.", "searches for saddles and their ends with a learned potential, and not DFT, 6 runs (144 atoms): 310 to 942 s each on one shared H100.", "saddles from proposed paths, in r²SCAN at the searches' cutoff, in our DFT code, 3 runs (144 atoms): 200 to 784 s each on one H100.", "single points in r²SCAN, with the search for lower states, in our DFT code, 8 runs (143 to 144 atoms): 87 to 1,066 s each on 8 vCPUs (AMD EPYC, AMD EPYC 9755, Intel Xeon).", "single points in r²SCAN, then r²SCAN+rVV10, then PBEsol, with the search for lower states, in our DFT code, 6 runs (144 atoms): 188 to 616 s each on 8 vCPUs (AMD EPYC, Intel Xeon).", "single points in HSE06, then DD-PBE0, with the search for lower states, in our DFT code, 6 runs (144 atoms): 23 to 41 s each on one H100.", "relaxations of the film with the guest taken out, in r²SCAN at the searches' cutoff, in our DFT code, 3 runs (143 atoms): 374 to 1,516 s each on 4 vCPUs (Intel Xeon)."]}